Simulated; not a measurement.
{"material": "ZrN on 3C-SiC(110)", "family": "contacts to silicon carbide", "design": {"semiconductor": "3C-SiC", "face": "(110)", "contact": "ZrN"}, "name": "ZrN on 3C-SiC(110)", "semiconductor": "3C-SiC", "semiconductor_face": "(110)", "contact": "ZrN", "contact_structure": "rock salt", "contact_space_group": "Fm-3m", "spin": "none, so any magnetic order is left out", "terminating_element": null, "segregated_element": null, "method": "Periodic cells of alternating semiconductor and contact, each with two interfaces and its own orientation of the contact, which takes the strain. The learned potential PET-MAD chose each cell's endings and arrangement. Our DFT code then relaxed all but the semiconductor's middle in r²SCAN (PAW, 480 eV). A barrier joins r²SCAN's Fermi level to the bulk's HSE06 band edges through the electrostatic potential in that middle, with spin–orbit coupling in the valence edge. It and the interface energy are means of the cell's two interfaces. The interface energy is against the bulk semiconductor and the strained contact, whose strain energy is the learned potential's, at the chemical potentials given, which are in the middle of any range that is left free, and against the pure element for any added atoms. That with no reservoir has each cell at the potentials that favour it least, of those that the two crystals allow. A relaxation has settled once its forces are under 0.12 eV/Å and the next step promises under 0.03 eV, or once they are under 0.35 eV/Å and two steps have gained under 0.03 eV.", "check_against_measurements": {"summary": "This method failed its comparison with measurements on such contacts. Against 8 published barriers of cleanly laid or reacted contacts on bare 6H-SiC, it was 0.39 eV off (root mean square), and 0.18 eV too high on average. Seven more, on oxygen-covered 3C-SiC, were 0.71 eV too low. Over all 15, the difference between two contacts was 0.51 eV off, which is worse than the 0.41 eV of predicting none, and had the right sign in only 12 of 23 pairs that differ by 0.2 eV or more. Most compounds, and interface energies, are unchecked. The calculated gaps are 0.11 to 0.14 eV under the measured ones in Hara's thesis (Kyoto University). So these values are this method's, and aren't known to be a real contact's.", "properties": {}}, "notes": ["every interface is clean and at 0 K; the search lets the outer 3 to 4 Å of each crystal mix, which for a reactive metal can take up most or all of the contact, as that may be only 11 Å thick", "the search is short and can miss the lowest arrangement, and the barriers have no image lowering or band bending", "the k-mesh is shifted to leave out the zone's centre, so states at a band's very edge aren't sampled; a negative barrier means that the Fermi level lies in the band, and its size is rough", "VASP supplied the band edges' small steps from the k-mesh to the true extrema, and the spin–orbit shift"], "electron_barrier_eV": 0.51, "hole_barrier_eV": 1.71, "hse06_band_gap_eV": 2.22, "interface_energy_J_per_m2": 2.44, "interface_energy_with_no_reservoir_J_per_m2": 2.7, "values_are": "means over the cells", "cells_without_a_result": 0, "barrier_standard_error_eV": 0.16, "barrier_standard_error_is": "from the 0.27 eV by which such a contact's cells usually scatter", "chemical_potentials_against_the_elements_eV": {"Si": -0.36, "C": -0.36, "Zr": -1.94, "N": -1.94}, "cells": [{"contact_face": "(311)", "contact_strains_percent": [1.2, -5.1], "area_angstrom2": 67.0, "formula": "C72N35Si76Zr33", "electron_barrier_eV": 0.6, "hole_barrier_eV": 1.62, "interface_energy_J_per_m2": 2.59, "rough_electron_barriers_at_the_semiconductors_upper_and_lower_faces_from_the_field_in_its_middle_eV": [0.71, 0.49], "k_mesh": [6, 2, 1], "largest_force_eV_per_angstrom": 0.057, "relaxation_settled": true, "thickest_mixed_layer_angstrom": 0.0, "contact_atoms": 68, "contact_atoms_over_3.6_angstrom_from_the_semiconductors": 41, "structure_from_the_learned_potential": {"lattice_angstrom": [[3.079, 4.354, 0.0], [-9.236, 8.707, 0.0], [3.177, -1.01, 35.92]], "species": ["N", "N", "N", "N", "Zr", "Zr", "Zr", "Zr", "N", "N", "N", "N", "Zr", "Zr", "Zr", "Zr", "N", "N", "N", "N", "Zr", "Si", "C", "Si", "Si", "C", "Si", "Si", "Si", "C", "C", "Si", "C", "C", "C", "Si", "Si", "Si", "C", "C", "Si", "Si", "C", "Si", "Si", "C", "Si", "C", "Si", "C", "Si", "C", "Si", "C", "Si", "C", "Si", "C", "Si", "C", "Si", "C", "Si", "C", "Si", "C", "Si", "C", "Si", "C", "Si", "C", "Si", "C", "Si", "C", "Si", "C", "Si", "C", "Si", "C", "Si", "C", "Si", "C", "Si", "C", "Si", "C", "Si", "C", "Si", "C", "Si", "C", "Si", "C", "Si", "C", "Si", "C", "Si", "C", "Si", "C", "Si", "C", "Si", "C", "Si", "C", "Si", "C", "Si", "C", "Si", "C", "Si", "C", "Si", "C", "Si", "C", "Si", "C", "Si", "C", "Si", "C", "C", "Si", "Si", "Si", "C", "Si", "C", "C", "Si", "C", "Si", "C", "C", "C", "Si", "Si", "C", "Si", "C", "Si", "C", "Si", "Si", "C", "Si", "Si", "C", "C", "Si", "Si", "C", "C", "C", "C", "C", "Si", "Si", "Si", "Si", "N", "N", "N", "Zr", "Zr", "Zr", "Zr", "N", "N", "N", "N", "Zr", "Zr", "Zr", "Zr", "N", "N", "N", "N", "Zr", "Zr", "Zr", "Zr", "N", "N", "N", "N", "Zr", "Zr", "Zr", "Zr", "N", "N", "N", "N", "Zr", "Zr", "Zr", "Zr", "N", "N", "N", "N", "Zr", "Zr", "Zr", "Zr"], "cartesian_positions_angstrom": [[1.058, 3.735, -14.31], [-5.09, 5.924, -14.303], [-5.106, 11.371, -14.313], [-2.034, 4.818, -14.273], [-4.013, 9.477, -13.648], [-7.086, 10.543, -13.62], [-0.903, 2.974, -13.563], [-3.997, 4.006, -13.555], [-5.963, 8.679, -13.093], [0.186, 1.066, -13.083], [0.171, 6.485, -12.993], [-2.864, 7.641, -12.789], [1.34, 4.772, -12.306], [-4.867, 6.895, -12.266], [-7.816, 7.895, -12.268], [-1.773, 5.717, -12.183], [-0.52, 3.872, -11.659], [-3.675, 10.456, -11.664], [-3.864, 4.88, -11.476], [-6.779, 11.542, -11.374], [-2.889, 8.781, -10.666], [-7.343, 9.997, -10.509], [1.46, 5.313, -10.062], [2.861, 4.116, -10.058], [-0.212, 4.429, -10.005], [-1.614, 5.638, -9.928], [-5.519, 8.666, -9.904], [-3.266, 4.816, -9.789], [-1.59, 2.148, -8.604], [-3.08, 3.352, -8.535], [-0.075, 3.254, -8.527], [-4.615, 10.769, -8.483], [-6.101, 7.51, -8.494], [-3.072, 7.718, -8.468], [-6.124, 11.927, -8.461], [-1.554, 6.668, -8.438], [-4.483, 6.48, -8.421], [1.493, 2.207, -8.428], [1.52, 5.441, -6.99], [-7.698, 9.771, -6.946], [-0.028, 4.36, -6.958], [-6.154, 8.663, -6.939], [-1.529, 5.488, -6.924], [-3.07, 8.717, -6.928], [-0.011, -0.001, -6.944], [-4.627, 9.776, -6.903], [-3.048, 4.373, -6.915], [-4.598, 5.433, -6.87], [-4.627, 10.882, -5.382], [-6.165, 7.611, -5.386], [-1.534, 6.543, -5.379], [-3.062, 3.265, -5.392], [-4.609, 6.538, -5.37], [-3.075, 7.627, -5.378], [-7.699, 10.881, -5.392], [-6.165, 11.977, -5.399], [-1.541, 2.164, -5.414], [-0.003, 3.261, -5.412], [-6.157, 8.708, -3.848], [-4.618, 9.796, -3.848], [-3.079, 4.354, -3.848], [-1.539, 5.442, -3.848], [-3.079, 8.708, -3.848], [-4.618, 5.442, -3.848], [-9.236, 8.708, -3.848], [-7.696, 9.796, -3.848], [0.0, 4.354, -3.848], [1.539, 5.442, -3.848], [-4.618, 10.884, -2.309], [-6.157, 7.619, -2.309], [-1.539, 6.531, -2.309], [-3.079, 3.265, -2.309], [-4.618, 6.531, -2.309], [-3.079, 7.619, -2.309], [-7.696, 10.884, -2.309], [-6.157, 11.973, -2.309], [-1.539, 2.177, -2.309], [0.0, 3.265, -2.309], [-6.157, 8.708, -0.77], [-4.618, 9.796, -0.77], [-3.079, 4.354, -0.77], [-1.539, 5.442, -0.77], [-3.079, 8.708, -0.77], [-4.618, 5.442, -0.77], [-9.236, 8.708, -0.77], [-7.696, 9.796, -0.77], [0.0, 4.354, -0.77], [1.539, 5.442, -0.77], [-4.618, 10.884, 0.77], [-6.157, 7.619, 0.77], [-1.539, 6.531, 0.77], [-3.079, 3.265, 0.77], [-4.618, 6.531, 0.77], [-3.079, 7.619, 0.77], [-7.696, 10.884, 0.77], [-6.157, 11.973, 0.77], [-1.539, 2.177, 0.77], [0.0, 3.265, 0.77], [-6.157, 8.708, 2.309], [-4.618, 9.796, 2.309], [-3.079, 4.354, 2.309], [-1.539, 5.442, 2.309], [-3.079, 8.708, 2.309], [-4.618, 5.442, 2.309], [-9.236, 8.708, 2.309], [-7.696, 9.796, 2.309], [0.0, 4.354, 2.309], [1.539, 5.442, 2.309], [-4.618, 10.884, 3.848], [-6.157, 7.619, 3.848], [-1.539, 6.531, 3.848], [-3.079, 3.265, 3.848], [-4.618, 6.531, 3.848], [-3.079, 7.619, 3.848], [-7.696, 10.884, 3.848], [-6.157, 11.973, 3.848], [-1.539, 2.177, 3.848], [0.0, 3.265, 3.848], [-6.155, 8.703, 5.411], [-4.619, 9.801, 5.409], [-3.084, 4.36, 5.373], [-1.542, 5.442, 5.379], [-3.087, 8.706, 5.402], [-4.625, 5.444, 5.395], [-9.224, 8.704, 5.4], [-7.687, 9.799, 5.393], [0.0, 4.354, 5.371], [1.542, 5.432, 5.37], [-1.538, 2.17, 6.89], [0.002, 3.25, 6.884], [-3.082, 3.262, 6.891], [-1.548, 6.538, 6.911], [-7.674, 10.888, 6.939], [-4.636, 6.524, 6.951], [-3.095, 7.614, 6.95], [-4.614, 10.881, 6.975], [-6.138, 11.985, 6.96], [-6.157, 7.623, 6.971], [-0.003, 4.341, 8.395], [1.542, 5.413, 8.408], [-3.097, 4.366, 8.404], [-1.544, 5.434, 8.435], [-4.653, 5.422, 8.488], [-7.652, 9.83, 8.491], [-9.189, 8.735, 8.51], [-3.112, 8.68, 8.52], [-4.625, 9.808, 8.543], [-6.152, 8.703, 8.542], [-0.002, 3.195, 9.875], [-1.559, 2.155, 9.894], [-3.072, 3.25, 9.893], [-1.557, 6.516, 9.973], [-7.615, 10.95, 10.042], [-3.128, 7.529, 10.052], [-4.678, 6.453, 10.087], [-4.619, 10.893, 10.134], [-6.169, 7.621, 10.125], [-6.111, 12.1, 10.132], [-0.006, 4.221, 11.372], [-3.099, 4.334, 11.407], [1.42, 5.492, 11.475], [-1.42, 5.438, 11.504], [-4.685, 5.25, 11.554], [-7.614, 10.024, 11.606], [-4.601, 9.733, 11.638], [0.069, 0.364, 11.652], [-3.14, 8.522, 11.655], [-6.195, 8.781, 11.682], [0.147, 6.423, 12.57], [-3.196, 7.387, 13.07], [-6.197, 7.794, 13.19], [-6.051, 12.855, 13.308], [-4.942, 11.024, 13.453], [-4.792, 6.161, 13.59], [1.22, 3.467, 13.691], [-1.752, 4.73, 13.793], [-3.778, 4.28, 14.595], [-0.693, 2.925, 14.63], [-6.89, 10.544, 14.663], [-3.811, 9.66, 14.68], [-2.639, 7.817, 15.075], [0.352, 0.992, 15.159], [-5.831, 8.736, 15.251], [0.403, 6.574, 15.296], [-1.584, 5.819, 15.846], [-4.608, 6.939, 15.868], [1.491, 4.645, 15.88], [-7.742, 7.96, 15.979], [-6.629, 11.52, 16.68], [-3.537, 10.485, 16.669], [-0.446, 3.917, 16.668], [-3.521, 5.082, 16.629], [-2.408, 8.593, 17.291], [-2.428, 3.146, 17.342], [-5.506, 9.653, 17.326], [0.632, 2.004, 17.314], [-1.322, 1.245, 18.08], [-7.478, 8.881, 18.098], [-1.312, 6.71, 18.041], [-4.377, 7.814, 18.061], [-6.359, 6.994, 18.744], [-3.277, 5.901, 18.729], [-6.377, 12.423, 18.747], [-0.211, 4.82, 18.782], [-2.171, 4.015, 19.467], [0.885, 2.925, 19.481], [-5.25, 5.118, 19.446], [-5.262, 10.55, 19.461], [-7.231, 9.77, 20.205], [-4.137, 8.684, 20.2], [-1.071, 2.141, 20.198], [-1.066, 7.576, 20.154], [-3.039, 6.773, 20.803], [0.045, 5.692, 20.897], [-6.124, 7.863, 20.82], [0.02, 0.24, 20.839]]}, "structure_relaxed_in_r2scan": {"lattice_angstrom": [[3.079, 4.354, 0.0], [-9.236, 8.707, 0.0], [3.214, -0.979, 35.869]], "species": ["N", "N", "N", "N", "Zr", "Zr", "Zr", "Zr", "N", "N", "N", "N", "Zr", "Zr", "Zr", "Zr", "N", "N", "N", "N", "Zr", "Si", "C", "Si", "Si", "C", "Si", "Si", "Si", "C", "C", "Si", "C", "C", "C", "Si", "Si", "Si", "C", "C", "Si", "Si", "C", "Si", "Si", "C", "Si", "C", "Si", "C", "Si", "C", "Si", "C", "Si", "C", "Si", "C", "Si", "C", "Si", "C", "Si", "C", "Si", "C", "Si", "C", "Si", "C", "Si", "C", "Si", "C", "Si", "C", "Si", "C", "Si", "C", "Si", "C", "Si", "C", "Si", "C", "Si", "C", "Si", "C", "Si", "C", "Si", "C", "Si", "C", "Si", "C", "Si", "C", "Si", "C", "Si", "C", "Si", "C", "Si", "C", "Si", "C", "Si", "C", "Si", "C", "Si", "C", "Si", "C", "Si", "C", "Si", "C", "Si", "C", "Si", "C", "Si", "C", "Si", "C", "C", "Si", "Si", "Si", "C", "Si", "C", "C", "Si", "C", "Si", "C", "C", "C", "Si", "Si", "C", "Si", "C", "Si", "C", "Si", "Si", "C", "Si", "Si", "C", "C", "Si", "Si", "C", "C", "C", "C", "C", "Si", "Si", "Si", "Si", "N", "N", "N", "Zr", "Zr", "Zr", "Zr", "N", "N", "N", "N", "Zr", "Zr", "Zr", "Zr", "N", "N", "N", "N", "Zr", "Zr", "Zr", "Zr", "N", "N", "N", "N", "Zr", "Zr", "Zr", "Zr", "N", "N", "N", "N", "Zr", "Zr", "Zr", "Zr", "N", "N", "N", "N", "Zr", "Zr", "Zr", "Zr"], "cartesian_positions_angstrom": [[1.08, 3.707, -14.278], [-5.091, 5.898, -14.306], [-5.104, 11.339, -14.279], [-2.024, 4.8, -14.253], [-3.983, 9.445, -13.614], [-7.047, 10.508, -13.506], [-0.878, 2.962, -13.548], [-3.994, 3.969, -13.544], [-5.929, 8.633, -13.088], [0.177, 1.025, -13.069], [0.173, 6.466, -12.988], [-2.861, 7.621, -12.741], [1.346, 4.799, -12.241], [-4.861, 6.881, -12.264], [-7.787, 7.894, -12.195], [-1.754, 5.703, -12.161], [-0.514, 3.859, -11.649], [-3.641, 10.414, -11.645], [-3.838, 4.835, -11.475], [-6.786, 11.57, -11.354], [-2.832, 8.732, -10.68], [-7.346, 10.006, -10.549], [1.443, 5.323, -10.036], [2.88, 4.151, -10.04], [-0.212, 4.414, -9.984], [-1.613, 5.62, -9.906], [-5.517, 8.695, -9.918], [-3.241, 4.793, -9.786], [-1.598, 2.151, -8.579], [-3.086, 3.35, -8.525], [-0.076, 3.244, -8.514], [-4.627, 10.782, -8.493], [-6.111, 7.515, -8.517], [-3.07, 7.716, -8.477], [-6.138, 11.939, -8.455], [-1.556, 6.666, -8.428], [-4.497, 6.503, -8.418], [1.493, 2.202, -8.44], [1.514, 5.44, -6.977], [-7.699, 9.772, -6.948], [-0.031, 4.361, -6.95], [-6.154, 8.66, -6.947], [-1.533, 5.487, -6.918], [-3.072, 8.726, -6.929], [-0.014, 0.003, -6.94], [-4.629, 9.781, -6.909], [-3.056, 4.378, -6.908], [-4.598, 5.442, -6.875], [-4.627, 10.881, -5.386], [-6.164, 7.612, -5.388], [-1.537, 6.543, -5.378], [-3.066, 3.264, -5.391], [-4.609, 6.538, -5.371], [-3.076, 7.63, -5.381], [-7.699, 10.88, -5.394], [-6.165, 11.976, -5.397], [-1.544, 2.164, -5.409], [-0.005, 3.259, -5.41], [-6.157, 8.708, -3.848], [-4.618, 9.796, -3.848], [-3.079, 4.354, -3.848], [-1.539, 5.442, -3.848], [-3.079, 8.708, -3.848], [-4.618, 5.442, -3.848], [-9.236, 8.708, -3.848], [-7.696, 9.796, -3.848], [0.0, 4.354, -3.848], [1.539, 5.442, -3.848], [-4.618, 10.884, -2.309], [-6.157, 7.619, -2.309], [-1.539, 6.531, -2.309], [-3.079, 3.265, -2.309], [-4.618, 6.531, -2.309], [-3.079, 7.619, -2.309], [-7.696, 10.884, -2.309], [-6.157, 11.973, -2.309], [-1.539, 2.177, -2.309], [0.0, 3.265, -2.309], [-6.157, 8.708, -0.77], [-4.618, 9.796, -0.77], [-3.079, 4.354, -0.77], [-1.539, 5.442, -0.77], [-3.079, 8.708, -0.77], [-4.618, 5.442, -0.77], [-9.236, 8.708, -0.77], [-7.696, 9.796, -0.77], [0.0, 4.354, -0.77], [1.539, 5.442, -0.77], [-4.618, 10.884, 0.77], [-6.157, 7.619, 0.77], [-1.539, 6.531, 0.77], [-3.079, 3.265, 0.77], [-4.618, 6.531, 0.77], [-3.079, 7.619, 0.77], [-7.696, 10.884, 0.77], [-6.157, 11.973, 0.77], [-1.539, 2.177, 0.77], [0.0, 3.265, 0.77], [-6.157, 8.708, 2.309], [-4.618, 9.796, 2.309], [-3.079, 4.354, 2.309], [-1.539, 5.442, 2.309], [-3.079, 8.708, 2.309], [-4.618, 5.442, 2.309], [-9.236, 8.708, 2.309], [-7.696, 9.796, 2.309], [0.0, 4.354, 2.309], [1.539, 5.442, 2.309], [-4.618, 10.884, 3.848], [-6.157, 7.619, 3.848], [-1.539, 6.531, 3.848], [-3.079, 3.265, 3.848], [-4.618, 6.531, 3.848], [-3.079, 7.619, 3.848], [-7.696, 10.884, 3.848], [-6.157, 11.973, 3.848], [-1.539, 2.177, 3.848], [0.0, 3.265, 3.848], [-6.159, 8.706, 5.408], [-4.622, 9.802, 5.407], [-3.087, 4.361, 5.373], [-1.545, 5.445, 5.38], [-3.09, 8.708, 5.4], [-4.628, 5.446, 5.394], [-9.228, 8.708, 5.4], [-7.692, 9.801, 5.393], [-0.003, 4.354, 5.371], [1.538, 5.434, 5.37], [-1.544, 2.173, 6.89], [-0.005, 3.255, 6.889], [-3.089, 3.266, 6.894], [-1.555, 6.541, 6.912], [-7.682, 10.891, 6.938], [-4.643, 6.528, 6.948], [-3.102, 7.618, 6.948], [-4.621, 10.884, 6.97], [-6.146, 11.988, 6.959], [-6.164, 7.627, 6.969], [-0.014, 4.344, 8.402], [1.529, 5.418, 8.405], [-3.106, 4.373, 8.408], [-1.552, 5.441, 8.438], [-4.662, 5.43, 8.484], [-7.666, 9.834, 8.49], [-9.202, 8.739, 8.509], [-3.12, 8.69, 8.516], [-4.634, 9.815, 8.538], [-6.162, 8.711, 8.538], [-0.02, 3.202, 9.881], [-1.57, 2.161, 9.89], [-3.084, 3.26, 9.899], [-1.567, 6.526, 9.974], [-7.638, 10.953, 10.039], [-3.134, 7.539, 10.047], [-4.686, 6.471, 10.076], [-4.63, 10.903, 10.126], [-6.18, 7.635, 10.125], [-6.132, 12.098, 10.134], [-0.026, 4.228, 11.386], [-3.105, 4.355, 11.411], [1.404, 5.502, 11.462], [-1.447, 5.439, 11.504], [-4.692, 5.263, 11.544], [-7.645, 10.026, 11.612], [-4.611, 9.757, 11.643], [0.038, 0.356, 11.646], [-3.154, 8.532, 11.649], [-6.204, 8.797, 11.682], [0.175, 6.432, 12.577], [-3.198, 7.407, 13.066], [-6.195, 7.803, 13.19], [-6.066, 12.847, 13.312], [-4.923, 11.024, 13.475], [-4.814, 6.154, 13.567], [1.22, 3.423, 13.664], [-1.736, 4.665, 13.77], [-3.761, 4.254, 14.604], [-0.659, 2.892, 14.645], [-6.877, 10.532, 14.677], [-3.787, 9.67, 14.671], [-2.634, 7.787, 15.057], [0.364, 0.964, 15.134], [-5.814, 8.717, 15.261], [0.421, 6.533, 15.293], [-1.558, 5.779, 15.836], [-4.59, 6.924, 15.854], [1.517, 4.624, 15.902], [-7.727, 7.951, 15.988], [-6.608, 11.517, 16.67], [-3.504, 10.472, 16.674], [-0.421, 3.883, 16.631], [-3.509, 5.093, 16.594], [-2.373, 8.564, 17.278], [-2.394, 3.139, 17.354], [-5.494, 9.646, 17.314], [0.67, 1.985, 17.322], [-1.288, 1.222, 18.07], [-7.445, 8.854, 18.099], [-1.282, 6.692, 18.021], [-4.351, 7.789, 18.04], [-6.334, 6.996, 18.753], [-3.238, 5.889, 18.718], [-6.339, 12.4, 18.74], [-0.181, 4.811, 18.751], [-2.134, 4.016, 19.441], [0.918, 2.935, 19.481], [-5.223, 5.125, 19.408], [-5.221, 10.522, 19.435], [-7.193, 9.77, 20.194], [-4.102, 8.694, 20.216], [-1.033, 2.139, 20.166], [-1.042, 7.583, 20.125], [-3.011, 6.776, 20.779], [0.092, 5.696, 20.899], [-6.077, 7.845, 20.828], [0.072, 0.235, 20.807]]}}, {"contact_face": "(110)", "contact_strains_percent": [-5.1, -5.1], "area_angstrom2": 26.8, "formula": "C24N16Si24Zr16", "electron_barrier_eV": 0.24, "hole_barrier_eV": 1.98, "interface_energy_J_per_m2": 1.78, "k_mesh": [6, 6, 1], "largest_force_eV_per_angstrom": 0.107, "relaxation_settled": true, "thickest_mixed_layer_angstrom": 0.0, "contact_atoms": 32, "contact_atoms_over_3.6_angstrom_from_the_semiconductors": 20, "structure_from_the_learned_potential": {"lattice_angstrom": [[3.079, 4.354, 0.0], [-3.079, 4.354, 0.0], [-3.084, -0.003, 32.258]], "species": ["Zr", "Zr", "N", "N", "Zr", "Zr", "N", "N", "C", "C", "Si", "Si", "C", "C", "Si", "Si", "Si", "C", "Si", "C", "Si", "C", "Si", "C", "Si", "C", "Si", "C", "Si", "C", "Si", "C", "Si", "C", "Si", "C", "Si", "C", "Si", "C", "Si", "C", "Si", "C", "Si", "C", "Si", "C", "Si", "Si", "C", "C", "Si", "Si", "C", "C", "N", "N", "Zr", "Zr", "N", "N", "Zr", "Zr", "N", "N", "Zr", "Zr", "N", "N", "Zr", "Zr", "N", "N", "Zr", "Zr", "N", "N", "Zr", "Zr"], "cartesian_positions_angstrom": [[-0.002, 1.733, -11.908], [-0.002, 6.086, -11.908], [-0.001, 3.914, -11.902], [-0.001, 8.267, -11.902], [1.534, 3.933, -10.313], [-1.544, 3.933, -10.313], [1.537, 6.041, -10.161], [-1.541, 6.041, -10.161], [0.0, 3.282, -8.461], [0.0, 7.636, -8.461], [-1.539, 2.176, -8.419], [1.54, 2.176, -8.419], [-1.539, 5.424, -6.932], [1.54, 5.424, -6.932], [0.0, 4.339, -6.938], [0.0, -0.015, -6.938], [-1.54, 6.532, -5.38], [-0.0, 7.619, -5.391], [-1.54, 2.179, -5.379], [-0.0, 3.265, -5.391], [-3.079, 4.354, -3.848], [-1.539, 5.442, -3.848], [0.0, 4.354, -3.848], [1.539, 5.442, -3.848], [-1.539, 6.531, -2.309], [0.0, 7.619, -2.309], [-1.539, 2.177, -2.309], [0.0, 3.265, -2.309], [-3.079, 4.354, -0.77], [-1.539, 5.442, -0.77], [0.0, 4.354, -0.77], [1.539, 5.442, -0.77], [-1.539, 6.531, 0.77], [0.0, 7.619, 0.77], [-1.539, 2.177, 0.77], [0.0, 3.265, 0.77], [-3.079, 4.354, 2.309], [-1.539, 5.442, 2.309], [0.0, 4.354, 2.309], [1.539, 5.442, 2.309], [-1.539, 6.531, 3.848], [0.0, 7.619, 3.848], [-1.539, 2.177, 3.848], [0.0, 3.265, 3.848], [-3.079, 4.355, 5.38], [-1.54, 5.441, 5.391], [-0.001, 4.355, 5.38], [1.538, 5.441, 5.391], [-1.539, 2.16, 6.939], [1.54, 2.16, 6.939], [0.0, 7.6, 6.93], [0.0, 3.245, 6.931], [0.002, 4.351, 8.419], [0.002, -0.003, 8.419], [1.541, 5.456, 8.462], [-1.538, 5.457, 8.462], [-0.003, 3.863, 10.164], [-0.003, 8.217, 10.164], [-0.005, 1.753, 10.317], [-0.005, 6.107, 10.317], [1.536, 6.088, 11.904], [-1.542, 6.088, 11.904], [-1.543, 3.908, 11.912], [1.536, 3.908, 11.912], [-0.003, 3.919, 13.612], [-0.003, 8.272, 13.612], [-0.004, 1.739, 13.576], [-0.004, 6.092, 13.576], [1.535, 6.094, 15.29], [-1.543, 6.094, 15.29], [1.535, 3.917, 15.275], [-1.544, 3.917, 15.275], [-0.005, 3.916, 16.972], [-0.005, 8.27, 16.972], [-0.006, 1.74, 16.988], [-0.006, 6.093, 16.988], [1.534, 6.095, 18.651], [-1.545, 6.095, 18.651], [1.532, 3.915, 18.686], [-1.546, 3.915, 18.686]]}, "structure_relaxed_in_r2scan": {"lattice_angstrom": [[3.079, 4.354, 0.0], [-3.079, 4.354, 0.0], [-3.082, -0.002, 32.286]], "species": ["Zr", "Zr", "N", "N", "Zr", "Zr", "N", "N", "C", "C", "Si", "Si", "C", "C", "Si", "Si", "Si", "C", "Si", "C", "Si", "C", "Si", "C", "Si", "C", "Si", "C", "Si", "C", "Si", "C", "Si", "C", "Si", "C", "Si", "C", "Si", "C", "Si", "C", "Si", "C", "Si", "C", "Si", "C", "Si", "Si", "C", "C", "Si", "Si", "C", "C", "N", "N", "Zr", "Zr", "N", "N", "Zr", "Zr", "N", "N", "Zr", "Zr", "N", "N", "Zr", "Zr", "N", "N", "Zr", "Zr", "N", "N", "Zr", "Zr"], "cartesian_positions_angstrom": [[-0.001, 1.736, -11.904], [-0.001, 6.09, -11.904], [-0.001, 3.926, -11.949], [-0.001, 8.279, -11.949], [1.539, 3.924, -10.316], [-1.54, 3.924, -10.316], [1.539, 6.037, -10.161], [-1.54, 6.037, -10.161], [-0.001, 3.281, -8.452], [-0.001, 7.635, -8.452], [-1.54, 2.18, -8.423], [1.538, 2.18, -8.423], [-1.54, 5.425, -6.93], [1.538, 5.425, -6.93], [-0.001, 4.343, -6.94], [-0.001, -0.011, -6.94], [-1.54, 6.535, -5.387], [-0.0, 7.621, -5.382], [-1.54, 2.182, -5.387], [-0.001, 3.267, -5.382], [-3.079, 4.354, -3.848], [-1.539, 5.442, -3.848], [0.0, 4.354, -3.848], [1.539, 5.442, -3.848], [-1.539, 6.531, -2.309], [0.0, 7.619, -2.309], [-1.539, 2.177, -2.309], [0.0, 3.265, -2.309], [-3.079, 4.354, -0.77], [-1.539, 5.442, -0.77], [0.0, 4.354, -0.77], [1.539, 5.442, -0.77], [-1.539, 6.531, 0.77], [0.0, 7.619, 0.77], [-1.539, 2.177, 0.77], [0.0, 3.265, 0.77], [-3.079, 4.354, 2.309], [-1.539, 5.442, 2.309], [0.0, 4.354, 2.309], [1.539, 5.442, 2.309], [-1.539, 6.531, 3.848], [0.0, 7.619, 3.848], [-1.539, 2.177, 3.848], [0.0, 3.265, 3.848], [-3.08, 4.358, 5.386], [-1.54, 5.444, 5.382], [-0.001, 4.358, 5.386], [1.538, 5.444, 5.382], [-1.542, 2.166, 6.939], [1.538, 2.166, 6.938], [-0.002, 7.601, 6.928], [-0.002, 3.247, 6.928], [-0.003, 4.356, 8.42], [-0.003, 0.003, 8.421], [1.536, 5.458, 8.449], [-1.542, 5.458, 8.449], [-0.003, 3.86, 10.158], [-0.003, 8.213, 10.158], [-0.003, 1.746, 10.313], [-0.003, 6.1, 10.313], [1.535, 6.101, 11.944], [-1.543, 6.101, 11.944], [-1.543, 3.912, 11.9], [1.536, 3.912, 11.9], [-0.004, 3.921, 13.616], [-0.004, 8.275, 13.616], [-0.004, 1.738, 13.579], [-0.004, 6.091, 13.579], [1.535, 6.094, 15.262], [-1.543, 6.094, 15.262], [1.535, 3.918, 15.309], [-1.544, 3.918, 15.309], [-0.005, 3.916, 17.019], [-0.005, 8.27, 17.019], [-0.004, 1.741, 16.971], [-0.004, 6.094, 16.971], [1.534, 6.097, 18.665], [-1.544, 6.097, 18.665], [1.534, 3.914, 18.702], [-1.544, 3.914, 18.702]]}}, {"contact_face": "(100)", "contact_strains_percent": [6.1, 0.1], "area_angstrom2": 67.0, "formula": "C68N36Si71Zr36", "electron_barrier_eV": 0.68, "hole_barrier_eV": 1.54, "interface_energy_J_per_m2": 2.97, "rough_electron_barriers_at_the_semiconductors_upper_and_lower_faces_from_the_field_in_its_middle_eV": [1.05, 0.32], "k_mesh": [4, 4, 1], "largest_force_eV_per_angstrom": 0.08, "relaxation_settled": true, "thickest_mixed_layer_angstrom": 0.4, "contact_atoms": 72, "contact_atoms_over_3.6_angstrom_from_the_semiconductors": 47, "structure_from_the_learned_potential": {"lattice_angstrom": [[-6.157, 4.354, 0.0], [-3.079, -8.707, 0.0], [-2.259, -0.119, 36.169]], "species": ["N", "N", "N", "Zr", "N", "N", "Zr", "Zr", "N", "Zr", "Zr", "Zr", "N", "N", "N", "N", "Zr", "Zr", "Zr", "Zr", "Zr", "Zr", "N", "Si", "Si", "C", "C", "C", "C", "Si", "Si", "Si", "Si", "C", "Si", "Si", "Si", "Si", "Si", "C", "C", "C", "C", "Si", "C", "C", "C", "C", "C", "Si", "Si", "Si", "Si", "Si", "C", "Si", "C", "Si", "C", "Si", "C", "Si", "C", "Si", "C", "Si", "C", "Si", "C", "Si", "C", "Si", "C", "Si", "C", "Si", "C", "Si", "C", "Si", "C", "Si", "C", "Si", "C", "Si", "C", "Si", "C", "Si", "C", "Si", "C", "Si", "C", "Si", "C", "Si", "C", "Si", "C", "Si", "C", "Si", "C", "Si", "C", "Si", "C", "Si", "C", "Si", "C", "Si", "C", "Si", "C", "Si", "C", "Si", "C", "Si", "C", "Si", "C", "Si", "C", "Si", "C", "Si", "C", "Si", "C", "C", "Si", "Si", "Si", "Si", "C", "C", "Si", "C", "C", "Si", "C", "C", "C", "C", "Si", "C", "Si", "Si", "Si", "N", "Si", "Si", "Si", "C", "C", "Si", "C", "Si", "C", "N", "Zr", "Zr", "Zr", "Zr", "Zr", "Zr", "N", "N", "N", "N", "N", "Zr", "Zr", "N", "Zr", "Zr", "N", "Zr", "N", "Zr", "N", "N", "N", "Zr", "N", "Zr", "N", "Zr", "N", "Zr", "N", "Zr", "N", "Zr", "N", "Zr", "N", "Zr", "N", "Zr", "N", "Zr", "N", "Zr", "N", "Zr", "N"], "cartesian_positions_angstrom": [[-2.254, -1.1, -14.655], [-6.9, 0.339, -14.624], [-3.837, -5.462, -14.591], [-6.128, 2.503, -14.718], [-3.819, 1.79, -14.592], [-5.324, -2.56, -14.578], [-3.032, -3.274, -14.702], [-4.571, -0.385, -14.709], [-8.447, -4.04, -14.578], [-1.505, 1.033, -14.678], [-6.173, -4.711, -14.652], [-7.63, -1.862, -14.547], [-3.009, -3.155, -12.566], [-4.427, -0.419, -12.544], [-6.079, 2.448, -12.519], [-1.631, 1.128, -12.507], [-4.005, -5.53, -12.415], [-7.051, 0.528, -12.351], [-8.509, -4.188, -12.326], [-5.018, -2.381, -12.283], [-3.868, 1.64, -12.266], [-2.095, -1.078, -12.144], [-6.216, -4.946, -11.858], [-7.732, -1.842, -11.438], [-6.174, -4.307, -10.145], [-4.643, -3.268, -10.078], [-7.778, -3.233, -10.073], [-1.501, -3.197, -10.025], [-4.543, 1.087, -10.009], [-3.029, -4.257, -9.97], [-6.128, 0.085, -9.866], [-3.096, -0.055, -9.886], [-0.369, 0.208, -9.817], [-6.143, -5.459, -8.607], [-4.621, 2.201, -8.534], [-4.624, -2.219, -8.514], [-7.714, -2.182, -8.483], [-4.577, -6.571, -8.475], [-1.527, -2.181, -8.48], [-3.065, -5.43, -8.477], [-6.157, -1.123, -8.458], [-6.182, 3.298, -8.453], [-3.084, -1.125, -8.393], [-6.145, -4.37, -6.98], [-7.69, -3.28, -6.952], [-4.625, 1.113, -6.951], [-4.619, -3.275, -6.945], [-1.534, -3.271, -6.932], [-4.625, -7.616, -6.91], [-3.077, -4.352, -6.921], [-6.153, 0.0, -6.917], [-3.081, -8.706, -6.902], [-3.094, 0.009, -6.9], [-4.62, -2.185, -5.394], [-6.159, -5.437, -5.412], [-4.62, 2.18, -5.393], [-6.154, -1.093, -5.388], [-1.541, -2.179, -5.388], [-3.075, -5.446, -5.389], [-4.62, -6.521, -5.38], [-3.084, -1.091, -5.38], [-7.691, -2.183, -5.395], [-6.159, 3.264, -5.379], [-3.079, 0.0, -3.848], [-4.618, -3.265, -3.848], [-6.157, -4.354, -3.848], [-4.618, 1.088, -3.848], [0.0, 0.0, -3.848], [-1.539, -3.265, -3.848], [-3.079, -4.354, -3.848], [-1.539, 1.088, -3.848], [-6.157, 0.0, -3.848], [-7.696, -3.265, -3.848], [-4.618, -6.531, -2.309], [-3.079, -1.088, -2.309], [-4.618, -2.177, -2.309], [-6.157, -5.442, -2.309], [-7.696, -2.177, -2.309], [-6.157, 3.265, -2.309], [-1.539, -2.177, -2.309], [-3.079, -5.442, -2.309], [-4.618, 2.177, -2.309], [-6.157, -1.088, -2.309], [-3.079, -4.354, -0.77], [-1.539, 1.088, -0.77], [-3.079, 0.0, -0.77], [-4.618, -3.265, -0.77], [-6.157, 0.0, -0.77], [-7.696, -3.265, -0.77], [0.0, 0.0, -0.77], [-1.539, -3.265, -0.77], [-6.157, -4.354, -0.77], [-4.618, 1.088, -0.77], [-1.539, -2.177, 0.77], [-3.079, -5.442, 0.77], [-4.618, -6.531, 0.77], [-3.079, -1.088, 0.77], [-4.618, 2.177, 0.77], [-6.157, -1.088, 0.77], [-7.696, -2.177, 0.77], [-6.157, 3.265, 0.77], [-4.618, -2.177, 0.77], [-6.157, -5.442, 0.77], [0.0, 0.0, 2.309], [-1.539, -3.265, 2.309], [-3.079, -4.354, 2.309], [-1.539, 1.088, 2.309], [-6.157, -4.354, 2.309], [-4.618, 1.088, 2.309], [-6.157, 0.0, 2.309], [-7.696, -3.265, 2.309], [-3.079, 0.0, 2.309], [-4.618, -3.265, 2.309], [-7.696, -2.177, 3.848], [-6.157, 3.265, 3.848], [-1.539, -2.177, 3.848], [-3.079, -5.442, 3.848], [-4.618, -2.177, 3.848], [-6.157, -5.442, 3.848], [-4.618, 2.177, 3.848], [-6.157, -1.088, 3.848], [-4.618, -6.531, 3.848], [-3.079, -1.088, 3.848], [-6.156, -0.007, 5.399], [-7.7, -3.255, 5.404], [0.002, -0.003, 5.396], [-1.538, -3.271, 5.387], [-3.076, -0.007, 5.398], [-4.617, -3.264, 5.388], [-6.16, -4.344, 5.371], [-4.617, 1.08, 5.382], [-3.08, -4.358, 5.405], [-1.538, 1.084, 5.378], [-6.157, -5.431, 6.884], [-4.621, -6.535, 6.909], [-4.615, 2.172, 6.915], [-1.54, -2.189, 6.93], [-4.61, -2.175, 6.935], [-6.155, 3.262, 6.937], [-3.076, -1.102, 6.941], [-7.701, -2.16, 6.964], [-6.154, -1.086, 6.95], [-3.086, -5.436, 6.961], [-6.15, -4.295, 8.39], [-1.562, 1.043, 8.425], [-4.606, 1.058, 8.446], [-1.549, -3.288, 8.474], [-4.607, -3.247, 8.487], [-9.219, -4.35, 8.5], [-7.689, -3.255, 8.526], [-3.077, -0.042, 8.52], [-6.162, -0.012, 8.528], [-3.1, -4.382, 8.571], [-6.145, -5.403, 9.698], [-4.776, -6.49, 9.848], [-4.484, 2.251, 9.894], [-1.455, -2.091, 9.905], [-6.049, 3.272, 9.991], [-3.168, -5.583, 10.027], [-4.629, -2.096, 10.025], [-6.214, -1.065, 10.061], [-7.716, -2.169, 10.109], [-3.05, -1.044, 10.103], [-7.668, -2.838, 11.882], [-3.477, 0.926, 12.152], [-5.573, 3.733, 12.207], [-6.609, -0.319, 12.253], [-3.679, -6.234, 12.285], [-2.554, -1.992, 12.32], [-5.359, -3.572, 12.373], [-1.389, 0.14, 12.548], [-6.034, 1.639, 12.563], [-5.897, -5.614, 12.572], [-3.121, -4.084, 12.587], [-4.607, -1.084, 12.586], [-7.631, -2.696, 14.711], [-6.097, -5.618, 14.704], [-8.375, -4.863, 14.618], [-1.44, 0.217, 14.716], [-6.067, 1.686, 14.719], [-6.856, -0.512, 14.593], [-2.962, -4.147, 14.716], [-5.348, -3.391, 14.599], [-4.551, -1.191, 14.72], [-3.73, -6.322, 14.656], [-2.254, -1.955, 14.652], [-3.728, 0.958, 14.637], [-5.328, -3.413, 16.951], [-1.456, 0.221, 16.995], [-3.744, -6.319, 16.985], [-6.071, 1.673, 16.986], [-8.392, -4.861, 16.994], [-4.533, -1.23, 16.971], [-3.75, 0.957, 16.991], [-2.998, -4.138, 16.984], [-2.229, -1.959, 16.982], [-7.614, -2.684, 16.931], [-6.84, -0.506, 16.964], [-6.066, -5.587, 16.99], [-6.068, -5.59, 19.27], [-2.226, -1.961, 19.216], [-1.433, 0.231, 19.279], [-6.836, -0.506, 19.213], [-6.079, 1.675, 19.238], [-5.301, -3.41, 19.207], [-4.528, -1.228, 19.204], [-3.763, -6.312, 19.312], [-3.006, -4.156, 19.244], [-8.379, -4.859, 19.297], [-7.623, -2.683, 19.248], [-3.768, 0.948, 19.234]]}, "structure_relaxed_in_r2scan": {"lattice_angstrom": [[-6.157, 4.354, 0.0], [-3.079, -8.707, 0.0], [-2.283, -0.081, 36.132]], "species": ["N", "N", "N", "Zr", "N", "N", "Zr", "Zr", "N", "Zr", "Zr", "Zr", "N", "N", "N", "N", "Zr", "Zr", "Zr", "Zr", "Zr", "Zr", "N", "Si", "Si", "C", "C", "C", "C", "Si", "Si", "Si", "Si", "C", "Si", "Si", "Si", "Si", "Si", "C", "C", "C", "C", "Si", "C", "C", "C", "C", "C", "Si", "Si", "Si", "Si", "Si", "C", "Si", "C", "Si", "C", "Si", "C", "Si", "C", "Si", "C", "Si", "C", "Si", "C", "Si", "C", "Si", "C", "Si", "C", "Si", "C", "Si", "C", "Si", "C", "Si", "C", "Si", "C", "Si", "C", "Si", "C", "Si", "C", "Si", "C", "Si", "C", "Si", "C", "Si", "C", "Si", "C", "Si", "C", "Si", "C", "Si", "C", "Si", "C", "Si", "C", "Si", "C", "Si", "C", "Si", "C", "Si", "C", "Si", "C", "Si", "C", "Si", "C", "Si", "C", "Si", "C", "Si", "C", "Si", "C", "C", "Si", "Si", "Si", "Si", "C", "C", "Si", "C", "C", "Si", "C", "C", "C", "C", "Si", "C", "Si", "Si", "Si", "N", "Si", "Si", "Si", "C", "C", "Si", "C", "Si", "C", "N", "Zr", "Zr", "Zr", "Zr", "Zr", "Zr", "N", "N", "N", "N", "N", "Zr", "Zr", "N", "Zr", "Zr", "N", "Zr", "N", "Zr", "N", "N", "N", "Zr", "N", "Zr", "N", "Zr", "N", "Zr", "N", "Zr", "N", "Zr", "N", "Zr", "N", "Zr", "N", "Zr", "N", "Zr", "N", "Zr", "N", "Zr", "N"], "cartesian_positions_angstrom": [[-2.211, -1.166, -14.666], [-6.878, 0.314, -14.625], [-3.749, -5.532, -14.599], [-6.093, 2.452, -14.697], [-3.77, 1.749, -14.617], [-5.274, -2.604, -14.6], [-3.002, -3.345, -14.67], [-4.507, -0.443, -14.657], [-8.396, -4.08, -14.564], [-1.448, 0.982, -14.653], [-6.055, -4.784, -14.57], [-7.596, -1.888, -14.437], [-2.976, -3.17, -12.572], [-4.348, -0.475, -12.507], [-6.038, 2.418, -12.558], [-1.606, 1.066, -12.514], [-3.956, -5.596, -12.426], [-7.04, 0.496, -12.34], [-8.398, -4.271, -12.301], [-4.972, -2.432, -12.258], [-3.802, 1.59, -12.282], [-2.04, -1.094, -12.105], [-6.211, -5.002, -11.8], [-7.706, -1.877, -11.531], [-6.173, -4.317, -10.131], [-4.674, -3.22, -10.045], [-7.805, -3.24, -10.094], [-1.517, -3.184, -10.031], [-4.564, 1.052, -10.017], [-3.066, -4.257, -10.018], [-6.154, 0.075, -9.858], [-3.167, -0.128, -9.913], [-0.369, 0.211, -9.837], [-6.146, -5.471, -8.601], [-4.632, 2.191, -8.542], [-4.641, -2.202, -8.483], [-7.724, -2.169, -8.492], [-4.56, -6.56, -8.476], [-1.535, -2.175, -8.482], [-3.068, -5.411, -8.48], [-6.174, -1.112, -8.439], [-6.186, 3.301, -8.461], [-3.091, -1.122, -8.38], [-6.15, -4.372, -6.978], [-7.697, -3.279, -6.963], [-4.634, 1.114, -6.95], [-4.625, -3.276, -6.935], [-1.539, -3.261, -6.927], [-4.627, -7.616, -6.911], [-3.077, -4.345, -6.924], [-6.164, 0.006, -6.909], [-3.085, -8.712, -6.909], [-3.101, 0.014, -6.896], [-4.623, -2.183, -5.389], [-6.162, -5.441, -5.414], [-4.625, 2.179, -5.393], [-6.157, -1.091, -5.386], [-1.544, -2.175, -5.385], [-3.076, -5.446, -5.394], [-4.621, -6.525, -5.382], [-3.087, -1.087, -5.377], [-7.692, -2.184, -5.397], [-6.161, 3.267, -5.38], [-3.079, 0.0, -3.848], [-4.618, -3.265, -3.848], [-6.157, -4.354, -3.848], [-4.618, 1.088, -3.848], [0.0, 0.0, -3.848], [-1.539, -3.265, -3.848], [-3.079, -4.354, -3.848], [-1.539, 1.088, -3.848], [-6.157, 0.0, -3.848], [-7.696, -3.265, -3.848], [-4.618, -6.531, -2.309], [-3.079, -1.088, -2.309], [-4.618, -2.177, -2.309], [-6.157, -5.442, -2.309], [-7.696, -2.177, -2.309], [-6.157, 3.265, -2.309], [-1.539, -2.177, -2.309], [-3.079, -5.442, -2.309], [-4.618, 2.177, -2.309], [-6.157, -1.088, -2.309], [-3.079, -4.354, -0.77], [-1.539, 1.088, -0.77], [-3.079, 0.0, -0.77], [-4.618, -3.265, -0.77], [-6.157, 0.0, -0.77], [-7.696, -3.265, -0.77], [0.0, 0.0, -0.77], [-1.539, -3.265, -0.77], [-6.157, -4.354, -0.77], [-4.618, 1.088, -0.77], [-1.539, -2.177, 0.77], [-3.079, -5.442, 0.77], [-4.618, -6.531, 0.77], [-3.079, -1.088, 0.77], [-4.618, 2.177, 0.77], [-6.157, -1.088, 0.77], [-7.696, -2.177, 0.77], [-6.157, 3.265, 0.77], [-4.618, -2.177, 0.77], [-6.157, -5.442, 0.77], [0.0, 0.0, 2.309], [-1.539, -3.265, 2.309], [-3.079, -4.354, 2.309], [-1.539, 1.088, 2.309], [-6.157, -4.354, 2.309], [-4.618, 1.088, 2.309], [-6.157, 0.0, 2.309], [-7.696, -3.265, 2.309], [-3.079, 0.0, 2.309], [-4.618, -3.265, 2.309], [-7.696, -2.177, 3.848], [-6.157, 3.265, 3.848], [-1.539, -2.177, 3.848], [-3.079, -5.442, 3.848], [-4.618, -2.177, 3.848], [-6.157, -5.442, 3.848], [-4.618, 2.177, 3.848], [-6.157, -1.088, 3.848], [-4.618, -6.531, 3.848], [-3.079, -1.088, 3.848], [-6.157, -0.005, 5.397], [-7.702, -3.256, 5.405], [-0.002, -0.001, 5.398], [-1.539, -3.27, 5.382], [-3.079, -0.004, 5.398], [-4.619, -3.262, 5.386], [-6.16, -4.344, 5.371], [-4.618, 1.084, 5.379], [-3.082, -4.354, 5.403], [-1.541, 1.086, 5.378], [-6.161, -5.425, 6.885], [-4.625, -6.53, 6.909], [-4.62, 2.176, 6.912], [-1.548, -2.187, 6.921], [-4.609, -2.175, 6.937], [-6.161, 3.265, 6.942], [-3.079, -1.099, 6.936], [-7.703, -2.155, 6.959], [-6.155, -1.088, 6.944], [-3.09, -5.435, 6.959], [-6.148, -4.289, 8.389], [-1.564, 1.054, 8.422], [-4.611, 1.055, 8.434], [-1.556, -3.294, 8.453], [-4.608, -3.243, 8.492], [-9.228, -4.344, 8.501], [-7.693, -3.251, 8.528], [-3.076, -0.037, 8.51], [-6.166, -0.006, 8.504], [-3.11, -4.385, 8.56], [-6.162, -5.398, 9.689], [-4.813, -6.505, 9.87], [-4.483, 2.238, 9.887], [-1.452, -2.125, 9.893], [-6.056, 3.266, 10.001], [-3.19, -5.578, 10.068], [-4.626, -2.113, 10.066], [-6.22, -1.036, 10.058], [-7.725, -2.155, 10.093], [-3.036, -1.031, 10.109], [-7.641, -2.794, 11.932], [-3.49, 0.888, 12.096], [-5.401, 3.694, 12.146], [-6.717, -0.302, 12.156], [-3.682, -6.298, 12.246], [-2.446, -1.956, 12.283], [-5.291, -3.53, 12.364], [-1.339, 0.149, 12.55], [-6.041, 1.641, 12.569], [-5.984, -5.586, 12.562], [-3.088, -4.066, 12.592], [-4.623, -1.08, 12.587], [-7.625, -2.702, 14.693], [-6.049, -5.66, 14.662], [-8.349, -4.876, 14.622], [-1.416, 0.198, 14.668], [-6.071, 1.687, 14.667], [-6.85, -0.499, 14.61], [-2.958, -4.133, 14.674], [-5.325, -3.399, 14.61], [-4.541, -1.193, 14.651], [-3.731, -6.316, 14.63], [-2.225, -1.954, 14.65], [-3.727, 0.947, 14.647], [-5.335, -3.413, 16.935], [-1.435, 0.228, 16.969], [-3.68, -6.332, 16.94], [-6.047, 1.674, 16.971], [-8.408, -4.819, 16.959], [-4.534, -1.238, 16.925], [-3.694, 0.947, 16.996], [-2.99, -4.141, 16.954], [-2.224, -1.953, 16.982], [-7.578, -2.691, 16.958], [-6.828, -0.526, 16.958], [-6.056, -5.574, 16.962], [-6.052, -5.62, 19.256], [-2.194, -1.965, 19.216], [-1.398, 0.225, 19.236], [-6.807, -0.505, 19.204], [-6.06, 1.668, 19.227], [-5.27, -3.42, 19.197], [-4.501, -1.202, 19.166], [-3.739, -6.311, 19.286], [-2.973, -4.153, 19.208], [-8.363, -4.86, 19.268], [-7.631, -2.68, 19.227], [-3.776, 0.941, 19.245]]}}], "notes_on_the_results": {"notes": ["the search could add or remove atoms at the chemical potentials given, as if from a reservoir, and the interface energy includes what that gained; had the two crystals been their only source, with pure elements left over, the same cells would give 2.70 J/m², or less if those elements reacted in turn"]}, "run_times": ["structure search with the learned potential PET-MAD, 4 runs (80 to 216 atoms): 324 to 1,131 s each on 16 vCPUs (AMD EPYC).", "r²SCAN relaxation in our DFT code, 3 runs (80 to 216 atoms): 50 to 252 s each on 16 vCPUs (AMD EPYC).", "r²SCAN single point in our DFT code (216 atoms): 417 s on 16 vCPUs (AMD EPYC).", "r²SCAN single point in our DFT code, 2 runs (80 to 211 atoms): 41 to 621 s each on 16 vCPUs (AMD EPYC, Intel Xeon)."]}